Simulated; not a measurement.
{"material": "amorphous Si₇₄Zr₂₁Al₅ oxide", "family": "silicate glasses and oxynitrides", "design": {"base": "Si", "second": "Zr", "second_percent": 21, "third": "Al", "third_percent": 5, "fourth": null, "fourth_percent": 0, "nitrogen": 0}, "nominal_atomic_percent": {"Al": 1.68, "O": 66.39, "Si": 24.87, "Zr": 7.06}, "method": "One cell of this glass, which learned potentials quenched from the melt and DFT then relaxed. One cell's values scatter about the glass's. Springs kept the hot anions from pairing. So fast a quench leaves more disorder than a real glass has, and the composition may really crystallise or unmix. VASP then calculated the cells in r²SCAN+rVV10 at one k-point, without spin. A cell counts as relaxed if no force is over 0.15 eV/Å. A learned potential proposes how the ions follow a strain or a field, and directions in which it slides are pinned. That can leave one cell's modulus a fifth too high. The moduli are Voigt's averages, an upper bound. Neighbours are counted within 1.32 times the cation's usual distance to its three nearest anions, and their means are over the cations. The mean bond length averages each kind of bond's median. The formation energy is from the elements' crystals and molecules, whose runs had their own cutoff and k-meshes, with no correction. The electrons' responses are plain r²SCAN's. The spectrum is of independent electrons on a finer mesh, with the empty bands raised by HSE06's shift. Tauc's line is fitted where α is 30,000 to 200,000 per cm, and no gap is given where it ends well below the cells' lowest transitions. The index is at 633 nm, from ε∞ in a finite field, with that spectrum's dispersion.", "check_against_measurements": {"summary": "Against measurements on dense films and bulk glasses of oxides and oxynitrides, this method's mean error, and its root-mean-square error in a change, were: density 1% low and 5% (45 cases); Young's modulus 18% low and 21% (29 cases); index 1% high and 3% (34 cases); dielectric constant κ 3% low and 37% (76 cases); Tauc gap 13% low and 23% (31 cases, and 1 with no value). Over amorphous materials of all sorts, they were 1% high and 2% for 50 bond lengths, and 1% high and 13% for 53 coordination numbers. No formation energy or thermal conductivity was compared.", "properties": {"density": {"bar": "met", "least_change_taken_as_resolved": "12%"}, "Young's modulus": {"bar": "missed, with an error in a change of 21% (23% among films), against a bar of 11% and 64% for predicting no change", "least_change_taken_as_resolved": "26%"}, "refractive index": {"bar": "missed, with an error in a change of 4.1% among films, against a bar of 3.5% and 19% for predicting no change", "least_change_taken_as_resolved": "7%"}, "dielectric constant κ": {"bar": "missed, with an error in a change of 37% (45% among films), against a bar of 15% and 90% for predicting no change", "least_change_taken_as_resolved": "57%"}, "Tauc gap": {"bar": "missed, with an error in a change of 23%, against a bar of 9% and 39% for predicting no change", "least_change_taken_as_resolved": "26%"}, "mean bond length": {"bar": "missed, with an error in a change of 2.7% among films, against a bar of 2% and 22% for predicting no change", "least_change_taken_as_resolved": "4%"}, "mean coordination number": {"bar": "missed, with an error in a change of 13% (15% among films), against a bar of 10% and 69% for predicting no change", "least_change_taken_as_resolved": "17%"}}}, "atoms_in_the_cell": {"Al": 2, "O": 67, "Si": 25, "Zr": 7}, "density_g_per_cm3": 2.836, "youngs_modulus_gpa": 74.882, "mean_coordination": 4.265, "mean_bond_length_angstrom": 1.73, "formation_energy_ev_per_atom": -3.113, "static_dielectric_constant": 5.609, "refractive_index": 1.604, "tauc_gap_ev": 6.148, "bulk_modulus_gpa": 45.649, "shear_modulus_gpa": 30.524, "electronic_dielectric_constant": 2.53, "hse06_gap_between_levels_at_gamma_ev": 5.831, "failures": [], "structure_from_the_learned_potential": {"cubic_cell_side_angstrom": 11.311, "positions_angstrom": {"Al": [[4.57, 8.029, 10.141], [0.229, 2.139, 8.814]], "O": [[5.374, 5.37, 7.072], [9.983, 4.361, 1.152], [4.891, 0.563, 8.644], [7.434, 5.074, 1.087], [11.248, 1.957, 10.597], [8.434, 9.184, 10.675], [9.151, 6.773, 0.283], [0.352, 0.659, 3.968], [3.607, 9.476, 10.286], [8.184, 8.342, 4.637], [0.851, 9.839, 2.482], [2.466, 3.054, 10.597], [4.847, 8.509, 4.426], [7.824, 10.748, 4.687], [4.543, 4.485, 1.396], [6.687, 1.887, 4.253], [0.282, 5.348, 3.868], [2.374, 10.444, 4.62], [3.977, 3.447, 6.201], [5.629, 1.271, 1.928], [10.989, 1.903, 1.774], [1.759, 3.232, 4.934], [9.817, 6.443, 5.424], [10.455, 7.955, 9.613], [0.846, 9.496, 8.396], [8.454, 1.415, 6.142], [8.086, 3.623, 7.509], [8.053, 1.605, 0.703], [4.163, 9.249, 1.951], [6.11, 10.235, 6.679], [9.399, 9.827, 2.767], [0.737, 3.793, 8.765], [4.98, 7.369, 8.63], [9.965, 1.789, 8.199], [6.067, 8.12, 11.147], [9.508, 5.689, 8.007], [9.092, 1.257, 3.48], [3.246, 4.619, 8.532], [7.093, 7.441, 7.1], [1.796, 8.032, 0.398], [3.48, 4.766, 3.793], [1.492, 1.029, 8.312], [2.335, 5.859, 1.692], [9.632, 9.155, 7.393], [0.042, 4.618, 6.353], [9.118, 6.067, 2.885], [7.085, 5.659, 9.036], [1.978, 0.019, 10.913], [6.292, 9.705, 9.17], [5.353, 3.121, 8.423], [4.07, 2.279, 3.892], [6.738, 9.349, 2.661], [10.604, 3.032, 4.312], [8.848, 3.89, 9.977], [1.678, 5.623, 10.407], [6.516, 10.801, 0.221], [5.812, 1.894, 10.706], [3.806, 9.973, 7.533], [2.378, 0.356, 2.128], [10.611, 8.833, 0.772], [2.22, 3.233, 1.976], [10.957, 7.789, 3.339], [0.145, 7.198, 7.309], [5.563, 7.017, 2.455], [3.951, 6.68, 11.097], [7.362, 1.363, 8.571], [5.017, 11.261, 4.185]], "Si": [[0.389, 4.069, 4.872], [9.66, 8.16, 10.972], [5.308, 8.552, 2.86], [8.042, 9.538, 3.58], [10.624, 1.746, 3.345], [8.521, 2.063, 7.623], [8.948, 5.563, 1.352], [8.398, 4.721, 8.677], [2.353, 6.535, 0.234], [1.541, 11.061, 3.392], [3.345, 3.455, 4.732], [6.865, 9.476, 10.706], [8.017, 1.077, 4.654], [10.546, 5.947, 6.804], [6.124, 6.483, 7.965], [10.344, 6.397, 3.889], [10.749, 9.025, 2.352], [10.922, 8.486, 8.155], [5.334, 1.376, 3.512], [4.445, 4.148, 7.57], [2.032, 4.25, 9.568], [3.126, 4.537, 2.204], [5.317, 10.41, 8.082], [5.883, 1.791, 9.103], [6.543, 1.079, 0.6]], "Zr": [[2.259, 10.723, 8.932], [1.576, 1.877, 0.648], [7.897, 9.051, 6.449], [9.588, 2.735, 0.131], [2.625, 9.792, 0.819], [5.7, 5.954, 0.88], [4.16, 10.037, 5.38]]}}, "structure_relaxed_by_dft": {"cubic_cell_side_angstrom": 11.303, "positions_angstrom": {"Al": [[4.556, 8.028, 10.141], [0.23, 2.155, 8.787]], "O": [[5.378, 5.38, 7.078], [10.007, 4.357, 1.169], [4.903, 0.551, 8.625], [7.439, 5.002, 1.191], [11.233, 1.984, 10.57], [8.445, 9.181, 10.74], [9.054, 6.693, 0.199], [0.378, 0.69, 3.97], [3.626, 9.497, 10.278], [8.184, 8.336, 4.603], [0.829, 9.883, 2.432], [2.457, 3.07, 10.583], [4.876, 8.457, 4.387], [7.79, 10.743, 4.647], [4.521, 4.454, 1.34], [6.656, 1.881, 4.236], [0.299, 5.421, 3.92], [2.379, 10.395, 4.578], [3.972, 3.459, 6.202], [5.589, 1.266, 1.922], [10.978, 1.877, 1.755], [1.753, 3.278, 4.943], [9.775, 6.453, 5.467], [10.457, 7.97, 9.632], [0.874, 9.484, 8.392], [8.409, 1.411, 6.139], [8.066, 3.638, 7.514], [8.037, 1.592, 0.744], [4.157, 9.221, 1.927], [6.132, 10.204, 6.658], [9.383, 9.85, 2.737], [0.741, 3.807, 8.734], [4.998, 7.409, 8.622], [9.965, 1.813, 8.158], [6.058, 8.116, 11.124], [9.483, 5.694, 8.058], [9.096, 1.266, 3.499], [3.253, 4.647, 8.536], [7.128, 7.422, 7.113], [1.803, 8.045, 0.389], [3.509, 4.743, 3.764], [1.494, 1.046, 8.286], [2.322, 5.844, 1.677], [9.655, 9.138, 7.379], [11.276, 4.59, 6.36], [9.194, 6.17, 2.845], [7.05, 5.652, 9.073], [1.969, 0.037, 10.886], [6.352, 9.723, 9.155], [5.342, 3.125, 8.428], [4.031, 2.231, 3.921], [6.738, 9.306, 2.61], [10.605, 3.081, 4.244], [8.805, 3.867, 10.0], [1.648, 5.635, 10.394], [6.493, 10.794, 0.223], [5.811, 1.893, 10.699], [3.827, 9.95, 7.526], [2.402, 0.37, 2.117], [10.594, 8.634, 0.858], [2.194, 3.219, 1.991], [10.971, 7.899, 3.512], [0.155, 7.162, 7.34], [5.551, 6.967, 2.366], [3.937, 6.669, 11.068], [7.362, 1.37, 8.571], [5.014, 11.2, 4.154]], "Si": [[0.377, 4.099, 4.871], [9.635, 8.101, 10.985], [5.31, 8.498, 2.806], [8.023, 9.535, 3.546], [10.623, 1.755, 3.335], [8.507, 2.074, 7.61], [8.949, 5.55, 1.362], [8.369, 4.716, 8.706], [2.346, 6.54, 0.227], [1.551, 11.07, 3.374], [3.342, 3.452, 4.728], [6.871, 9.469, 10.709], [7.99, 1.078, 4.643], [10.511, 5.934, 6.84], [6.128, 6.492, 7.972], [10.348, 6.467, 3.943], [10.74, 9.025, 2.396], [10.935, 8.472, 8.168], [5.301, 1.346, 3.511], [4.443, 4.158, 7.568], [2.024, 4.27, 9.554], [3.119, 4.52, 2.182], [5.344, 10.385, 8.069], [5.879, 1.789, 9.096], [6.524, 1.073, 0.612]], "Zr": [[2.283, 10.737, 8.906], [1.564, 1.881, 0.628], [7.922, 9.031, 6.426], [9.576, 2.725, 0.159], [2.626, 9.807, 0.81], [5.721, 5.881, 0.802], [4.162, 9.968, 5.351]]}}, "run_times": ["melt and quench on the learned potential PET-MAD-S 1.6 (with VASP's single points, to correct its pressure), 6 runs (99 to 101 atoms): 2,948 to 5,961 s each on 4 vCPUs (AMD EPYC, Intel Xeon).", "r²SCAN+rVV10 relaxation in VASP, 6 runs (99 to 101 atoms): 197 to 680 s each on 16 vCPUs (AMD EPYC, Intel Xeon).", "r²SCAN response to a field in VASP, 4 runs (101 atoms): 1,303 to 1,654 s each on 16 vCPUs (AMD EPYC).", "r²SCAN+rVV10 force constants in VASP, 4 runs (101 atoms): 599 to 867 s each on 16 vCPUs (AMD EPYC).", "r²SCAN+rVV10 elastic constants in VASP, 6 runs (99 to 101 atoms): 621 to 1,142 s each on 16 vCPUs (AMD EPYC, Intel Xeon).", "HSE06 levels in VASP, 4 runs (101 atoms): 150 to 219 s each on 16 vCPUs (AMD EPYC, Intel Xeon).", "r²SCAN optical spectrum in VASP, 4 runs (101 atoms): 652 to 1,041 s each on 16 vCPUs (AMD EPYC)."]}